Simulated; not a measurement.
{"formula": "Eu2Co2O2SeS", "space_group": "P3m1", "property": "band gap", "method": {"name": "HSE06, without phonons or spin–orbit coupling", "program": "our DFT code", "known_error": "In our tests on three rock-salt chalcogenides of divalent europium, HSE06's gap was 1 to 1.5 eV narrower than the measured one, and we have no test on its other compounds."}, "notes": ["With divalent europium this gap depends on the code: VASP's is usually about 0.3 eV narrower than our DFT code's.", "HSE06 can hold up moments and open a false gap in a compound that is really a metal, as many with one d electron or a mixed valence are.", "HSE06 with spin–orbit coupling isn't set up here for magnets.", "The remaining notes are on the crystal's structure and ground state.", "r²SCAN can make the volume of a compound of divalent Eu 5% too small.", "r²SCAN can give a metal moments that are too large, or that the real one lacks, and can choose the wrong order.", "r²SCAN puts the magnetic metals Cr, Fe and Co too low in energy beside many of their compounds, so this crystal's energy above the hull may be too high."], "caution": "The crystal's structure or ground state is in some doubt; see the notes after the results.", "structure": {"cell": {"a": 3.908, "c": 10.864}, "sites": [["Eu", "1a", 0, 0, 0], ["Eu", "1b", "1/3", "2/3", 0.4848], ["Co", "1c", "2/3", "1/3", 0.2534], ["Co", "1c", "2/3", "1/3", 0.7668], ["O", "1c", "2/3", "1/3", 0.4265], ["O", "1c", "2/3", "1/3", 0.939], ["Se", "1a", 0, 0, 0.6869], ["S", "1b", "1/3", "2/3", 0.1896]], "relaxed_in": "r²SCAN", "starting_structure": "a calculated one from the Open Quantum Materials Database"}, "values": {"band_gap_eV": 0.73, "gap_type": "direct", "valence_top_at": "K", "conduction_bottom_at": "K", "least_direct_gap_eV": 0.73, "band_gap_with_spin_orbit_eV": null}, "ground_state": {"method": "r²SCAN", "program": "our DFT code", "energy_above_hull_meV_per_atom": 7, "band_gap_eV": 0.0, "magnetic_order": "ferrimagnetic"}, "notes_on_the_results": {"notes": ["Both edges belong to the majority spin.", "The structure was relaxed as a metal's, since r²SCAN leaves it no gap.", "The remaining notes are on the crystal's structure and ground state.", "r²SCAN puts europium's filled 4f states too high, which often closes a gap, and then makes its magnetic order unreliable. In that functional the crystal's electrons nearly fill whole bands, so the real one may well be a semiconductor."]}, "run_times": {"this_property": ["Our DFT code, HSE06 single point with band energies, 3 runs (8 atoms, 144 k-points, spin-polarised): from 2.5 min (bands at 4 k-points) to 5.0 min (bands at 5 k-points) on 16 vCPUs, summing to 10 min.", "Our DFT code, PBEsol+U single point (8 atoms, 36 k-points, spin-polarised): 16 s on 4 vCPUs (Intel Xeon).", "Our DFT code, PBEsol+U search for the lowest filling of the orbitals (8 atoms, 36 k-points, spin-polarised, light settings): 48 s on 4 vCPUs (Intel Xeon).", "Our DFT code, PBEsol+U single point (8 atoms, 36 k-points, spin-polarised): 14 s on 4 vCPUs (Intel Xeon).", "Together these used 2.9 vCPU-hours."]}}